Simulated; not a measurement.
{"material": "amorphous C₆₁B₁₉H₁₂N₈ at 2.647 g/cm³", "family": "covalent amorphous films", "design": {"base": "C", "second": "N", "second_percent": 8, "third": "B", "third_percent": 19, "fourth": "H", "fourth_percent": 12, "packing": 85}, "nominal_atomic_percent": {"B": 19.0, "C": 61.0, "H": 12.0, "N": 8.0}, "method": "One cell of this glass, which learned potentials quenched from the melt and DFT then relaxed. One cell's values scatter about the glass's. Springs hindered gas molecules from forming while it was hot, and where there is Si they also hinder any O from bonding to C or H. The density is an input. So fast a quench leaves far more dangling bonds than a real film has, and the composition may really crystallise or unmix. VASP then calculated the cells in r²SCAN+rVV10 at one k-point, without spin. A cell counts as relaxed if no force is over 0.15 eV/Å. A learned potential proposes how the ions follow a strain or a field, and directions in which it slides are pinned. That can leave one cell's modulus a fifth too high. The moduli are Voigt's averages, an upper bound. Neighbours are counted within 0.4 Å of the sum of their covalent radii but not across four-membered rings, and their means are over the atoms other than hydrogen. The mean bond length averages each kind of bond's median, and leaves out bonds to hydrogen. The formation energy is from the elements' crystals and molecules, whose runs had their own cutoff and k-meshes, with no correction. The electrons' responses are plain r²SCAN's. The spectrum is of independent electrons on a finer mesh, with the empty bands raised by HSE06's shift. The index is at 633 nm, from ε∞ in a finite field, with that spectrum's dispersion. A defect's absorption can pull a cell's index below √ε∞.", "check_against_measurements": {"summary": "Against measurements on deposited films, at their measured densities, this method's mean error, and its root-mean-square error in a change, were: Young's modulus 15% high and 31% (9 cases, and 4 with no value); index 31% high and 76% (10 cases, and 7 with no value); dielectric constant κ 4% low and 23% (13 cases, and 1 with no value). Over amorphous materials of all sorts, they were 1% high and 2% for 50 bond lengths, and 1% high and 13% for 53 coordination numbers. The index did no better than predicting no change. No formation energy or thermal conductivity was compared.", "properties": {"Young's modulus": {"bar": "missed, with an error in a change of 31%, against a bar of 22% and 143% for predicting no change", "least_change_taken_as_resolved": "37%"}, "dielectric constant κ": {"bar": "missed, with an error in a change of 23%, against a bar of 15% and 40% for predicting no change", "least_change_taken_as_resolved": "27%"}, "mean bond length": {"bar": "missed, with an error in a change of 2.7% among films, against a bar of 2% and 22% for predicting no change", "least_change_taken_as_resolved": "4%"}, "mean coordination number": {"bar": "missed, with an error in a change of 13% (15% among films), against a bar of 10% and 69% for predicting no change", "least_change_taken_as_resolved": "17%"}}, "failed": {"refractive index": "an error in a change of 76%, against a bar of 3.5% and 18% for predicting no change"}}, "atoms_in_the_cell": {"B": 20, "C": 65, "H": 13, "N": 9}, "density_g_per_cm3": 2.647, "youngs_modulus_gpa": 361.616, "mean_coordination": 3.521, "mean_bond_length_angstrom": 1.501, "formation_energy_ev_per_atom": 0.208, "pressure_gpa": 17.652, "bulk_modulus_gpa": 282.768, "shear_modulus_gpa": 140.503, "hse06_gap_between_levels_at_gamma_ev": 1.021, "failures": ["It gave no response to a field. Its ε∞ was very uneven or far too large, as a level in the gap can make it, and is left out."], "structure_from_the_learned_potential": {"cubic_cell_side_angstrom": 8.932, "positions_angstrom": {"B": [[2.399, 7.425, 5.928], [0.192, 7.079, 6.17], [1.733, 6.179, 8.928], [6.996, 6.615, 7.141], [5.866, 6.988, 0.271], [7.223, 1.826, 0.788], [8.665, 1.843, 3.016], [3.774, 0.187, 6.512], [5.684, 4.13, 1.769], [4.04, 4.438, 3.374], [1.581, 3.668, 8.253], [6.321, 1.118, 2.821], [4.057, 6.977, 3.172], [3.692, 0.303, 4.131], [3.908, 1.73, 2.005], [7.763, 8.457, 8.741], [2.45, 5.304, 6.775], [4.953, 2.14, 3.458], [2.193, 2.365, 3.416], [5.797, 0.643, 7.977]], "C": [[0.975, 0.401, 6.638], [3.418, 0.104, 7.998], [4.212, 0.382, 1.293], [2.553, 5.891, 1.331], [0.311, 8.551, 0.308], [1.881, 2.974, 5.936], [1.966, 2.985, 0.636], [6.597, 2.783, 5.079], [5.274, 3.33, 8.647], [6.329, 3.137, 0.768], [4.734, 2.04, 8.163], [8.697, 5.739, 3.009], [0.711, 8.793, 4.169], [1.21, 1.539, 2.396], [1.514, 5.315, 4.618], [3.323, 3.113, 1.41], [6.862, 7.172, 3.739], [2.837, 8.906, 5.317], [6.104, 3.798, 7.409], [8.595, 4.111, 1.129], [1.826, 4.731, 2.215], [6.039, 8.116, 4.325], [1.422, 6.635, 4.988], [5.602, 6.562, 6.548], [5.85, 7.582, 1.67], [2.938, 7.144, 2.104], [3.807, 5.415, 0.582], [0.189, 8.24, 1.795], [4.468, 6.467, 7.283], [3.19, 8.254, 1.175], [7.965, 5.121, 1.934], [7.683, 3.391, 0.231], [1.081, 7.953, 7.035], [0.986, 5.168, 3.317], [4.283, 4.075, 0.721], [1.006, 3.956, 1.266], [0.27, 7.456, 4.593], [4.604, 6.281, 8.693], [2.646, 8.26, 8.836], [4.396, 0.766, 8.796], [8.032, 2.761, 5.452], [1.399, 2.148, 4.802], [5.365, 8.837, 2.208], [6.3, 6.637, 2.513], [1.433, 0.649, 5.229], [0.772, 0.984, 0.001], [0.918, 2.811, 7.151], [2.274, 4.391, 5.539], [0.879, 1.38, 7.564], [5.607, 3.041, 6.206], [1.321, 1.727, 0.975], [7.526, 3.462, 7.728], [6.467, 3.9, 4.107], [5.095, 1.825, 6.836], [6.115, 1.523, 4.366], [6.265, 0.3, 5.275], [0.775, 0.215, 2.84], [2.827, 3.756, 2.71], [5.328, 0.41, 6.467], [8.191, 6.748, 3.845], [8.435, 3.116, 6.774], [6.618, 5.38, 1.91], [8.896, 2.353, 4.484], [1.347, 7.651, 8.473], [4.779, 8.307, 3.58]], "H": [[6.461, 4.875, 4.59], [8.064, 8.156, 2.026], [3.272, 4.266, 5.128], [5.463, 6.71, 5.501], [7.944, 5.529, 5.7], [2.819, 2.527, 6.286], [7.301, 0.307, 5.638], [7.32, 3.853, 3.455], [6.02, 4.86, 7.25], [4.758, 3.582, 5.771], [2.108, 7.378, 2.788], [0.537, 7.229, 1.915], [4.961, 5.788, 4.522]], "N": [[7.036, 7.248, 8.414], [5.26, 3.634, 3.321], [4.216, 5.757, 3.847], [7.528, 1.589, 2.209], [3.254, 6.479, 6.64], [1.786, 5.069, 7.985], [8.148, 6.102, 6.503], [7.015, 0.722, 8.754], [3.525, 1.568, 3.446]]}}, "structure_relaxed_by_dft": {"cubic_cell_side_angstrom": 8.932, "positions_angstrom": {"B": [[2.415, 7.416, 5.923], [0.111, 7.107, 6.169], [1.728, 6.168, 8.919], [6.967, 6.613, 7.112], [5.858, 7.017, 0.234], [7.182, 1.78, 0.826], [8.66, 1.889, 3.018], [3.753, 0.156, 6.5], [5.798, 4.11, 1.854], [4.024, 4.44, 3.375], [1.569, 3.659, 8.243], [6.302, 1.148, 2.794], [4.054, 6.969, 3.17], [3.691, 0.294, 4.126], [3.994, 1.728, 2.018], [7.764, 8.454, 8.729], [2.422, 5.288, 6.796], [4.969, 2.146, 3.405], [2.22, 2.343, 3.423], [5.804, 0.634, 7.98]], "C": [[0.938, 0.391, 6.625], [3.392, 0.129, 8.006], [4.248, 0.342, 1.301], [2.568, 5.878, 1.331], [0.3, 8.546, 0.302], [1.903, 2.951, 5.945], [1.942, 2.993, 0.655], [6.604, 2.787, 5.072], [5.283, 3.337, 8.645], [6.375, 3.185, 0.747], [4.773, 2.022, 8.176], [8.71, 5.752, 3.022], [0.709, 8.788, 4.157], [1.216, 1.532, 2.398], [1.546, 5.293, 4.651], [3.319, 3.084, 1.402], [6.852, 7.161, 3.762], [2.818, 8.907, 5.308], [6.102, 3.805, 7.388], [8.62, 4.139, 1.111], [1.845, 4.743, 2.23], [6.029, 8.099, 4.363], [1.462, 6.634, 4.951], [5.57, 6.541, 6.528], [5.892, 7.554, 1.656], [2.952, 7.142, 2.095], [3.848, 5.363, 0.602], [0.155, 8.249, 1.786], [4.451, 6.456, 7.31], [3.208, 8.251, 1.166], [7.997, 5.148, 1.928], [7.677, 3.533, 0.184], [1.037, 7.924, 7.028], [1.021, 5.211, 3.335], [4.215, 4.036, 0.623], [1.015, 3.963, 1.298], [0.281, 7.442, 4.604], [4.649, 6.246, 8.699], [2.629, 8.28, 8.826], [4.422, 0.729, 8.805], [8.046, 2.773, 5.449], [1.415, 2.144, 4.803], [5.401, 8.812, 2.235], [6.302, 6.63, 2.525], [1.425, 0.647, 5.22], [0.747, 0.989, 8.929], [0.942, 2.806, 7.141], [2.32, 4.369, 5.56], [0.868, 1.369, 7.555], [5.621, 3.025, 6.203], [1.293, 1.727, 0.977], [7.541, 3.508, 7.705], [6.451, 3.939, 4.15], [5.129, 1.816, 6.859], [6.137, 1.53, 4.329], [6.252, 0.318, 5.269], [0.766, 0.2, 2.835], [2.834, 3.745, 2.712], [5.3, 0.411, 6.449], [8.185, 6.75, 3.853], [8.461, 3.119, 6.762], [6.655, 5.376, 1.932], [8.912, 2.363, 4.477], [1.327, 7.641, 8.482], [4.771, 8.293, 3.578]], "H": [[6.37, 4.89, 4.676], [8.025, 8.191, 2.021], [3.331, 4.232, 5.173], [5.424, 6.697, 5.48], [7.899, 5.493, 5.678], [2.843, 2.496, 6.289], [7.287, 0.329, 5.649], [7.334, 3.963, 3.543], [6.019, 4.871, 7.195], [4.739, 3.514, 5.765], [2.127, 7.425, 2.765], [0.512, 7.243, 1.901], [4.893, 5.769, 4.569]], "N": [[7.017, 7.284, 8.362], [5.278, 3.657, 3.293], [4.169, 5.753, 3.864], [7.558, 1.629, 2.197], [3.212, 6.479, 6.701], [1.73, 5.062, 7.982], [8.116, 6.077, 6.478], [7.024, 0.74, 8.755], [3.525, 1.568, 3.452]]}}, "run_times": ["melt and quenches on learned NEPs in LAMMPS, and an anneal on PET-MAD-S 1.6, 6 runs (107 to 112 atoms): 5,753 to 8,659 s each on 4 vCPUs (AMD EPYC).", "r²SCAN+rVV10 relaxation in VASP, 5 runs (107 to 112 atoms): 379 to 882 s each on 16 vCPUs (AMD EPYC).", "r²SCAN response to a field in VASP, with no result, 2 runs: 38 to 42 s each on 16 vCPUs (AMD EPYC, Intel Xeon).", "r²SCAN+rVV10 elastic constants in VASP, 5 runs (107 to 112 atoms): 420 to 1,364 s each on 16 vCPUs (AMD EPYC, Intel Xeon).", "HSE06 levels in VASP, 3 runs (107 to 108 atoms): 66 to 112 s each on 16 vCPUs (AMD EPYC).", "r²SCAN optical spectrum in VASP, 3 runs (107 to 108 atoms): 232 to 399 s each on 16 vCPUs (AMD EPYC).", "r²SCAN response to a field in VASP (107 atoms): 1,896 s on 16 vCPUs (AMD EPYC).", "r²SCAN+rVV10 force constants in VASP (107 atoms): 573 s on 16 vCPUs (AMD EPYC)."]}